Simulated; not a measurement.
{"formula": "MgCoAs2O7", "space_group": "P2_1/c", "property": "electric field gradients and quadrupole couplings", "method": {"name": "r²SCAN+U (U = 2.3 eV on Co)", "program": "dft", "known_error": "In our tests on 74 crystals, none a known magnet or with a U, 83 quadrupole couplings lay typically 10% from the measured ones, but small ones can be far off, and in four salts with nearly degenerate d orbitals Fe's Mössbauer splittings were mostly 1.6 to 3 times too large."}, "notes": ["The gradients are for atoms at rest. Vzz is the tensor's principal value of largest size. A coupling is the size of eQVzz/h, for the isotope's tabulated quadrupole moment Q (Stone, IAEA, INDC(NDS)-0833, 2021). A site's number counts its element's sites in the structure's order.", "The gradients are those of the magnetic state, whose order, uneven filling of the orbitals or slight distortion can give a site a gradient or an asymmetry that the structure's symmetry forbids. Where it makes a site's atoms differ, the largest is given. An NQR line leaves out the hyperfine field of that order, which would split it.", "The remaining notes are on the crystal's structure and ground state.", "In our tests on oxides, the gap in r²SCAN with a U missed measured ones by 0.5 eV on average, and was about as often too wide as too narrow.", "r²SCAN+U can choose the wrong magnetic order, or give one to a crystal that really has none."], "caution": "The crystal's structure or ground state is in some doubt; see the notes after the results.", "structure": {"cell": {"a": 7.207, "b": 8.527, "c": 9.574, "beta": 114.76}, "sites": [["Mg", "4e", 0.2319, 0.0691, 0.1132], ["Co", "4e", 0.3061, 0.0572, 0.6719], ["As", "4e", 0.0457, 0.7361, 0.7318], ["As", "4e", 0.4776, 0.7291, 0.0366], ["O", "4e", 0.0169, 0.592, 0.6059], ["O", "4e", 0.0986, 0.5925, 0.177], ["O", "4e", 0.1471, 0.2446, 0.7139], ["O", "4e", 0.2427, 0.6667, 0.9009], ["O", "4e", 0.364, 0.2414, 0.5508], ["O", "4e", 0.4504, 0.5996, 0.612], ["O", "4e", 0.4765, 0.0797, 0.3394]], "relaxed_in": "r²SCAN+U (U = 2.3 eV on Co)", "starting_structure": "a calculated one from the Alexandria database"}, "values": {"sites": {"Mg": {"Vzz_1e21_V_per_m2": -0.85, "asymmetry": 0.6, "isotope": "25Mg", "quadrupole_coupling_size_MHz": 4.08, "highest_NQR_line_MHz": 1.16}, "Co": {"Vzz_1e21_V_per_m2": -8.41, "asymmetry": 0.68, "isotope": "59Co", "quadrupole_coupling_size_MHz": 85.4, "highest_NQR_line_MHz": 17.4}, "As1": {"Vzz_1e21_V_per_m2": 13.9, "asymmetry": 0.11, "Vzz_axis": "towards a neighbouring O", "isotope": "75As", "quadrupole_coupling_size_MHz": 104, "highest_NQR_line_MHz": 52.3}, "As2": {"Vzz_1e21_V_per_m2": 12.0, "asymmetry": 0.11, "Vzz_axis": "towards a neighbouring O", "isotope": "75As", "quadrupole_coupling_size_MHz": 90.2, "highest_NQR_line_MHz": 45.2}, "O1": {"Vzz_1e21_V_per_m2": 13.4, "asymmetry": 0.34, "isotope": "17O", "quadrupole_coupling_size_MHz": 8.3, "highest_NQR_line_MHz": 2.44}, "O2": {"Vzz_1e21_V_per_m2": 14.9, "asymmetry": 0.28, "isotope": "17O", "quadrupole_coupling_size_MHz": 9.21, "highest_NQR_line_MHz": 2.72}, "O3": {"Vzz_1e21_V_per_m2": 13.4, "asymmetry": 0.29, "isotope": "17O", "quadrupole_coupling_size_MHz": 8.32, "highest_NQR_line_MHz": 2.46}, "O4": {"Vzz_1e21_V_per_m2": 15.2, "asymmetry": 0.51, "isotope": "17O", "quadrupole_coupling_size_MHz": 9.43, "highest_NQR_line_MHz": 2.7}, "O5": {"Vzz_1e21_V_per_m2": 13.6, "asymmetry": 0.28, "isotope": "17O", "quadrupole_coupling_size_MHz": 8.42, "highest_NQR_line_MHz": 2.49}, "O6": {"Vzz_1e21_V_per_m2": 13.3, "asymmetry": 0.45, "isotope": "17O", "quadrupole_coupling_size_MHz": 8.21, "highest_NQR_line_MHz": 2.37}, "O7": {"Vzz_1e21_V_per_m2": 13.7, "asymmetry": 0.27, "isotope": "17O", "quadrupole_coupling_size_MHz": 8.49, "highest_NQR_line_MHz": 2.51}}}, "ground_state": {"method": "r²SCAN+U", "program": "dft", "energy_above_hull_meV_per_atom": 4, "magnetic_order": "antiferromagnetic"}, "notes_on_the_results": {"notes": ["By Löwdin's projections, As1's p orbital along the axis of Vzz holds 0.66 electrons, and the two across it 0.66 each on average; As2's p orbital along the axis of Vzz holds 0.65 electrons, and the two across it 0.66 each on average. These counts move charge from anions to cations, so they compare only between sites with like neighbours, and to about 0.03 electron. In our tests an imbalance of under 0.2 electron followed the gradient poorly.", "The remaining notes are on the crystal's structure and ground state.", "The electrons with a U may settle in several states, and this is the lowest that a search found in this cell."]}, "run_times": {"this_property": ["r²SCAN+U single point with electric field gradients (44 atoms, 72 k-points, spin-polarised): 2.2 min on 16 vCPUs (AMD EPYC).", "r²SCAN+U single point (44 atoms, 72 k-points, spin-polarised): 3.2 min on 16 vCPUs (AMD EPYC).", "Together these used 87 vCPU-minutes."]}}